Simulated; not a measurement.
{"material": "amorphous SiO₂/largely crystalline HfO₂ with an oxide layer of 75% Ba and 25% W", "family": "dipole layers between amorphous silica and largely crystalline hafnia", "design": {"dopant": "W", "codopant": "Ba", "share": 75}, "added_cations_1e14_per_cm2": {"Ba": 5.44, "W": 1.81}, "method": "Learned potentials made this structure. NEP89 quenched the two films, and PET-MAD relaxed them, and then, with every mass set to 25 u, melted the middle of the stack at 5000 K, held it at 3200 K for 4.5 ps, cooled it to 1400 K in 9 ps and then to 100 K, and relaxed it. r²SCAN at 500 eV (PAW, Γ point, dipole correction) then relaxed it for up to 12 steps, towards 0.12 eV/Å. Atoms tagged 0 stayed where the potentials put them, and those tagged 2 moved as one body. The undoped stacks' and crystalline oxides' values were calculated beforehand in the DFT code, with the same PAW files. A threshold shift is the vacuum step of a blank, which is the same stack with a layer of HfO₂, less this stack's.", "check_against_measurements": "This method missed its check: for six elements, differences between mean shifts were 0.32 V off, where 0.25 was allowed and predicting no change gives 0.44. That supports a large change's direction, and not its size. The other quantities are unchecked. No measured shift was compared for Ba. No measured shift was compared for W.", "limits": "There is no silicon channel, gate metal or fixed charge, and the layer was put at the interface by hand. The potentials have no explicit long-range electrostatics. PET-MAD's energies favour large dipoles more than r²SCAN's do, so it probably exaggerates differences between layers. The slab's free faces can set its gap. The melt's height is fixed by an assumed volume for each oxide, which the added thickness mostly repeats.", "note": "This is one small glass. Its step scatters from glass to glass by 0.6 to 1.2 V, depending on the layer, so only the mean of many is a prediction. A state's shares are as the DFT code divides it among the atoms, and another division would give other shares.", "zero_of_the_shifts": "The blank only adds HfO₂ to HfO₂, which should shift nothing, yet its vacuum step lies 0.26 ± 0.05 V from that of the stack with no layer, for an unknown cause. So the zero of these shifts is unsure by about that much, and those from the blank were mostly more negative than the measured ones.", "threshold_shift_of_all_cells_V": {"mean": -1.109, "standard_error": 0.077, "cells": 126, "mean_from_the_stack_with_no_layer": -0.844}, "r2SCAN": {"vacuum_step_hafnia_less_silica_eV": -0.606, "slab_gap_eV": 3.648, "highest_filled_state_shares": {"Si": 0.02, "O": 0.95, "Hf": 0.0, "Ba": 0.03, "W": 0.0}, "lowest_empty_state_shares": {"Si": 0.0, "O": 0.41, "Hf": 0.03, "Ba": 0.02, "W": 0.54}, "threshold_shift_V": -0.813, "largest_force_left_eV_per_angstrom": 0.103, "dopants": {"Ba": {"effective_coordination_number": 5.37, "oxygen_bond_angstrom": 2.701, "share_of_its_oxygens_on_Si": 0.5, "share_of_its_oxygens_on_Hf": 0.33}, "W": {"effective_coordination_number": 4.08, "oxygen_bond_angstrom": 1.809, "share_of_its_oxygens_on_Si": 0.0, "share_of_its_oxygens_on_Hf": 0.5}}, "Si_O_Si_bridges": 45, "oxygens_on_one_Si": 6, "O_O_bonds": 0}, "structure_from_the_learned_potentials": {"cell_angstrom": [10.5, 10.5, 30.0], "elements": "Si O O Si Si Si Si O O Si Si O Si O O O O O O Si O O Si O O O O Si O Si O Si O O O O O O Si O O O Si O Si O Si Si O Si O Si Si O O Si O O O O O O O Si O Si O O O O O O O O O Hf Hf Hf O O O Hf O Hf O Hf O Hf Hf Hf O O O Hf O O Hf Hf O O Hf Hf O O O Hf O O Hf O O Hf O O O O O Hf Hf O O Hf O O Hf O O Hf Hf O O O O O O O O O O O Hf O O O Ba Ba Ba O O W O O O O O O O W O Ba Ba O Ba O", "tags": "00011000001101010111011001100101111101110100111110001101111001001010101012121222221222212211211211212121112211121121212211221222211121121121112211111111111111111111", "positions_angstrom": [[0.76, 0.581, 5.937], [4.452, 4.374, 8.103], [8.65, 3.185, 6.826], [4.5, 2.818, 13.235], [9.241, 3.538, 10.361], [4.683, 7.5, 6.636], [5.706, 1.906, 6.029], [0.191, 9.733, 6.643], [2.17, 0.05, 5.284], [8.631, 1.666, 6.237], [6.194, 6.973, 10.555], [4.652, 6.822, 10.229], [9.533, 9.768, 7.786], [10.194, 4.206, 14.409], [4.379, 6.017, 6.023], [9.991, 2.078, 10.169], [1.183, 1.844, 6.862], [1.742, 0.555, 10.835], [7.654, 3.502, 10.725], [8.49, 0.587, 12.596], [5.341, 3.475, 5.765], [5.794, 10.182, 9.333], [6.912, 4.224, 12.03], [3.704, 10.429, 7.539], [3.813, 7.754, 7.992], [4.435, 10.159, 11.459], [9.784, 4.336, 11.666], [9.352, 4.511, 7.43], [2.787, 3.875, 6.126], [2.375, 4.202, 12.176], [4.206, 8.718, 5.646], [10.153, 3.457, 13.014], [10.3, 10.076, 9.201], [7.596, 4.439, 13.444], [9.138, 2.083, 13.036], [7.132, 0.5, 11.565], [7.197, 1.58, 5.486], [6.485, 8.44, 11.263], [3.172, 4.361, 9.199], [6.622, 5.819, 11.584], [8.646, 0.603, 7.479], [3.233, 3.969, 10.781], [1.56, 3.396, 7.073], [2.054, 3.38, 8.619], [3.279, 7.19, 9.445], [1.211, 3.082, 12.519], [1.767, 7.336, 12.088], [3.362, 0.876, 11.078], [2.324, 7.895, 10.559], [7.62, 7.162, 7.785], [9.89, 1.242, 5.244], [4.726, 0.668, 8.569], [6.006, 9.987, 10.944], [3.512, 1.717, 12.443], [8.622, 8.436, 7.782], [0.1, 0.593, 10.421], [7.174, 6.848, 9.291], [3.908, 1.488, 9.692], [3.424, 4.059, 13.439], [9.582, 4.357, 9.026], [0.354, 4.46, 6.794], [0.252, 7.787, 12.409], [4.675, 0.869, 5.309], [4.265, 4.461, 6.478], [9.792, 0.013, 11.721], [3.661, 10.243, 5.914], [2.514, 5.827, 9.074], [8.454, 5.859, 7.201], [2.657, 7.932, 13.282], [5.608, 1.663, 7.646], [5.58, 3.313, 12.141], [6.298, 7.531, 6.898], [10.172, 1.616, 21.103], [6.636, 1.587, 24.754], [7.749, 8.728, 20.492], [5.198, 1.586, 23.228], [6.174, 1.769, 19.044], [10.454, 5.081, 23.224], [6.311, 10.334, 22.942], [9.081, 5.08, 24.692], [3.785, 6.841, 22.749], [10.448, 1.585, 23.225], [10.22, 3.329, 19.128], [5.196, 8.587, 23.234], [3.783, 10.339, 22.746], [7.784, 10.334, 24.326], [9.043, 3.325, 22.741], [3.534, 6.806, 20.65], [7.786, 6.833, 24.327], [7.787, 3.33, 24.324], [2.475, 8.657, 20.843], [4.967, 5.045, 21.063], [3.825, 8.591, 24.706], [1.087, 5.072, 19.166], [7.652, 5.132, 20.843], [9.036, 6.835, 22.742], [3.66, 10.368, 20.588], [9.007, 10.331, 20.664], [1.384, 8.586, 24.753], [10.152, 5.079, 21.046], [2.534, 6.835, 24.331], [8.835, 3.379, 20.551], [6.32, 3.334, 22.933], [7.753, 1.334, 20.266], [6.645, 8.62, 17.364], [3.587, 3.316, 20.644], [1.07, 3.333, 22.933], [6.642, 5.082, 24.754], [0.997, 1.643, 19.439], [5.208, 10.314, 19.152], [7.481, 6.749, 18.889], [2.536, 3.333, 24.328], [6.288, 5.34, 17.071], [10.278, 10.319, 19.131], [1.063, 6.835, 22.94], [4.965, 8.583, 21.103], [1.061, 10.336, 22.94], [8.888, 6.785, 20.553], [2.532, 10.336, 24.33], [9.077, 8.585, 24.697], [2.309, 10.359, 18.886], [6.119, 8.478, 19.378], [3.827, 1.586, 24.703], [3.792, 3.332, 22.745], [6.226, 5.094, 19.376], [6.312, 6.836, 22.943], [1.39, 5.083, 24.753], [10.448, 8.586, 23.226], [5.203, 5.083, 23.23], [1.507, 4.972, 17.247], [10.236, 6.807, 19.092], [10.22, 8.522, 21.087], [9.033, 10.336, 22.74], [2.264, 3.237, 19.1], [4.962, 1.637, 21.018], [6.637, 8.584, 24.756], [2.429, 1.511, 20.893], [1.163, 1.592, 17.342], [1.384, 1.589, 24.755], [7.448, 3.478, 18.988], [1.04, 8.486, 19.399], [2.231, 6.852, 19.12], [3.83, 5.084, 24.698], [9.077, 1.58, 24.699], [8.424, 7.202, 13.216], [1.504, 10.129, 13.433], [7.957, 3.347, 15.76], [0.275, 10.315, 15.574], [2.983, 10.464, 15.853], [7.09, 6.932, 16.662], [8.752, 6.612, 16.134], [8.087, 10.189, 13.832], [1.803, 5.689, 12.122], [6.402, 7.367, 15.1], [1.206, 8.589, 17.316], [6.442, 1.514, 17.159], [4.947, 6.828, 19.168], [1.508, 10.352, 16.83], [2.443, 5.05, 20.812], [0.942, 6.445, 15.456], [3.308, 3.241, 16.689], [5.046, 2.27, 14.608], [5.821, 10.297, 15.373], [4.878, 3.417, 18.987]]}, "structure_after_r2SCAN": {"cell_angstrom": [10.5, 10.5, 30.0], "elements": "Si O O Si Si Si Si O O Si Si O Si O O O O O O Si O O Si O O O O Si O Si O Si O O O O O O Si O O O Si O Si O Si Si O Si O Si Si O O Si O O O O O O O Si O Si O O O O O O O O O Hf Hf Hf O O O Hf O Hf O Hf O Hf Hf Hf O O O Hf O O Hf Hf O O Hf Hf O O O Hf O O Hf O O Hf O O O O O Hf Hf O O Hf O O Hf O O Hf Hf O O O O O O O O O O O Hf O O O Ba Ba Ba O O W O O O O O O O W O Ba Ba O Ba O", "tags": "00011000001101010111011001100101111101110100111110001101111001001010101012121222221222212211211211212121112211121121212211221222211121121121112211111111111111111111", "positions_angstrom": [[0.76, 0.581, 5.937], [4.452, 4.374, 8.103], [8.65, 3.185, 6.826], [4.598, 2.668, 13.163], [9.302, 3.47, 10.316], [4.683, 7.5, 6.636], [5.706, 1.906, 6.029], [0.191, 9.733, 6.643], [2.17, 0.05, 5.284], [8.631, 1.666, 6.237], [6.225, 6.891, 10.554], [4.694, 6.697, 10.178], [9.533, 9.768, 7.786], [10.266, 4.312, 14.246], [4.379, 6.017, 6.023], [10.093, 2.041, 10.126], [1.183, 1.844, 6.862], [1.754, 0.453, 10.866], [7.724, 3.357, 10.659], [8.551, 0.618, 12.57], [5.341, 3.475, 5.765], [5.815, 10.186, 9.324], [6.908, 4.063, 11.917], [3.704, 10.429, 7.539], [3.813, 7.754, 7.992], [4.47, 10.088, 11.443], [9.857, 4.344, 11.572], [9.352, 4.511, 7.43], [2.787, 3.875, 6.126], [2.537, 4.222, 12.175], [4.206, 8.718, 5.646], [10.294, 3.477, 12.904], [10.32, 10.038, 9.186], [7.596, 4.206, 13.331], [9.33, 2.099, 12.91], [7.174, 0.403, 11.597], [7.197, 1.58, 5.486], [6.482, 8.367, 11.234], [3.177, 4.369, 9.184], [6.653, 5.674, 11.516], [8.646, 0.603, 7.479], [3.323, 3.997, 10.752], [1.56, 3.396, 7.073], [2.054, 3.38, 8.619], [3.326, 7.156, 9.436], [1.342, 3.129, 12.455], [1.919, 7.377, 12.099], [3.374, 0.775, 11.093], [2.441, 7.901, 10.564], [7.62, 7.162, 7.785], [9.89, 1.242, 5.244], [4.726, 0.668, 8.569], [6.034, 9.923, 10.932], [3.506, 1.628, 12.45], [8.622, 8.436, 7.782], [0.141, 0.534, 10.412], [7.202, 6.81, 9.283], [3.884, 1.434, 9.708], [3.605, 3.98, 13.406], [9.582, 4.357, 9.026], [0.354, 4.46, 6.794], [0.393, 7.807, 12.355], [4.675, 0.869, 5.309], [4.265, 4.461, 6.478], [9.789, -0.037, 11.682], [3.661, 10.243, 5.914], [2.499, 5.828, 9.057], [8.454, 5.859, 7.201], [2.781, 7.999, 13.293], [5.608, 1.663, 7.646], [5.596, 3.123, 11.97], [6.298, 7.531, 6.898], [11.057, 1.461, 21.011], [7.546, 1.448, 24.662], [8.655, 8.586, 20.385], [6.108, 1.447, 23.136], [6.968, 1.636, 19.003], [11.363, 4.942, 23.132], [7.22, 10.196, 22.85], [9.991, 4.941, 24.6], [4.694, 6.702, 22.657], [11.358, 1.446, 23.134], [11.08, 3.182, 19.057], [6.106, 8.448, 23.142], [4.692, 10.2, 22.654], [8.693, 10.195, 24.234], [9.952, 3.187, 22.649], [4.43, 6.668, 20.573], [8.696, 6.695, 24.235], [8.697, 3.192, 24.232], [3.374, 8.516, 20.779], [5.866, 4.923, 20.981], [4.735, 8.452, 24.614], [1.935, 4.948, 19.126], [8.551, 4.998, 20.715], [9.946, 6.697, 22.65], [4.524, 10.216, 20.504], [9.911, 10.192, 20.559], [2.294, 8.447, 24.662], [11.041, 4.943, 20.948], [3.443, 6.697, 24.239], [9.703, 3.222, 20.453], [7.229, 3.195, 22.841], [8.632, 1.138, 20.115], [7.342, 8.498, 17.264], [4.46, 3.211, 20.582], [1.98, 3.194, 22.841], [7.552, 4.943, 24.662], [1.89, 1.529, 19.372], [6.06, 10.156, 19.093], [8.323, 6.633, 18.758], [3.445, 3.195, 24.236], [7.096, 5.145, 17.024], [11.15, 10.202, 18.975], [1.972, 6.697, 22.848], [5.865, 8.428, 21.023], [1.97, 10.198, 22.848], [9.763, 6.658, 20.455], [3.441, 10.198, 24.238], [9.987, 8.447, 24.605], [3.152, 10.193, 18.804], [6.994, 8.34, 19.313], [4.736, 1.447, 24.611], [4.701, 3.193, 22.653], [7.1, 4.949, 19.274], [7.221, 6.698, 22.851], [2.3, 4.944, 24.662], [11.357, 8.448, 23.134], [6.112, 4.944, 23.138], [2.279, 4.872, 17.184], [11.093, 6.678, 18.999], [11.124, 8.401, 20.986], [9.943, 10.198, 22.648], [3.11, 3.148, 19.068], [5.861, 1.515, 20.915], [7.547, 8.446, 24.665], [3.331, 1.375, 20.808], [2.085, 1.508, 17.305], [2.294, 1.45, 24.663], [8.281, 3.289, 18.912], [1.942, 8.339, 19.329], [3.106, 6.71, 19.058], [4.74, 4.946, 24.607], [9.986, 1.442, 24.607], [8.8, 6.598, 13.158], [1.355, 10.097, 13.509], [8.218, 3.008, 15.549], [0.587, 10.253, 15.876], [3.304, 10.248, 15.552], [7.769, 6.809, 16.592], [9.402, 6.664, 15.943], [8.247, 10.465, 13.969], [1.992, 5.723, 12.205], [6.909, 7.117, 15.082], [2.004, 8.418, 17.252], [6.869, 1.423, 17.077], [5.815, 6.693, 19.071], [2.073, 10.222, 16.816], [3.326, 4.936, 20.771], [1.525, 6.371, 15.466], [4.124, 3.204, 16.678], [5.263, 2.118, 14.482], [6.11, 10.09, 15.427], [5.718, 3.317, 18.933]]}, "run_times": ["melt and quench of 2 cells with the learned potential PET-MAD, 64 runs (164 atoms): 1,806 to 5,911 s each on 4 vCPUs (AMD EPYC, Intel Xeon).", "r²SCAN relaxation, 127 runs (164 atoms): 127 to 850 s each on 16 vCPUs (AMD EPYC, Intel Xeon).", "HSE06 single point, 4 runs (164 atoms): 457 to 719 s each on 16 vCPUs (AMD EPYC)."]}